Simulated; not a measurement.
{"material": "amorphous SiO₂/largely crystalline HfO₂ with an oxide layer of 50% Nb and 50% P", "family": "dipole layers between amorphous silica and largely crystalline hafnia", "design": {"dopant": "P", "codopant": "Nb", "share": 50}, "added_cations_1e14_per_cm2": {"Nb": 3.63, "P": 3.63}, "method": "Learned potentials made this structure. NEP89 quenched the two films, and PET-MAD relaxed them, and then, with every mass set to 25 u, melted the middle of the stack at 5000 K, held it at 3200 K for 4.5 ps, cooled it to 1400 K in 9 ps and then to 100 K, and relaxed it. r²SCAN at 500 eV (PAW, Γ point, dipole correction) then relaxed it for up to 12 steps, towards 0.12 eV/Å. Atoms tagged 0 stayed where the potentials put them, and those tagged 2 moved as one body. The undoped stacks' and crystalline oxides' values were calculated beforehand in the DFT code, with the same PAW files. A threshold shift is the vacuum step of a blank, which is the same stack with a layer of HfO₂, less this stack's. In trials with P alone, no chain of bonds joined the silica to the hafnia in 3 of 16 cells. The shift of such a cell is that of two separate faces with the oxide between them, and not of a bonded gate stack.", "check_against_measurements": "This method missed its check: for six elements, differences between mean shifts were 0.32 V off, where 0.25 was allowed and predicting no change gives 0.44. That supports a large change's direction, and not its size. The other quantities are unchecked. No measured shift was compared for Nb. No measured shift was compared for P.", "limits": "There is no silicon channel, gate metal or fixed charge, and the layer was put at the interface by hand. The potentials have no explicit long-range electrostatics. PET-MAD's energies favour large dipoles more than r²SCAN's do, so it probably exaggerates differences between layers. The slab's free faces can set its gap. The melt's height is fixed by an assumed volume for each oxide, which the added thickness mostly repeats.", "note": "This is one small glass. Its step scatters from glass to glass by 0.6 to 1.2 V, depending on the layer, so only the mean of many is a prediction. A state's shares are as the DFT code divides it among the atoms, and another division would give other shares.", "zero_of_the_shifts": "The blank only adds HfO₂ to HfO₂, which should shift nothing, yet its vacuum step lies 0.26 ± 0.05 V from that of the stack with no layer, for an unknown cause. So the zero of these shifts is unsure by about that much, and those from the blank were mostly more negative than the measured ones.", "threshold_shift_of_all_cells_V": {"mean": -0.368, "standard_error": 0.099, "cells": 125, "mean_from_the_stack_with_no_layer": -0.098}, "r2SCAN": {"vacuum_step_hafnia_less_silica_eV": -1.057, "slab_gap_eV": 3.171, "highest_filled_state_shares": {"O": 0.95, "Si": 0.0, "Hf": 0.04, "Nb": 0.0, "P": 0.0}, "lowest_empty_state_shares": {"O": 0.31, "Si": 0.01, "Hf": 0.02, "Nb": 0.65, "P": 0.01}, "threshold_shift_V": -0.312, "largest_force_left_eV_per_angstrom": 0.07, "dopants": {"Nb": {"effective_coordination_number": 4.8, "oxygen_bond_angstrom": 1.928, "share_of_its_oxygens_on_Si": 0.22, "share_of_its_oxygens_on_Hf": 0.28}, "P": {"effective_coordination_number": 3.94, "oxygen_bond_angstrom": 1.537, "share_of_its_oxygens_on_Si": 0.06, "share_of_its_oxygens_on_Hf": 0.44}}, "Si_O_Si_bridges": 45, "oxygens_on_one_Si": 6, "O_O_bonds": 0}, "structure_from_the_learned_potentials": {"cell_angstrom": [10.5, 10.5, 30.0], "elements": "O O Si O O O O Si Si O O Si O O O Si O O Si Si Si O O Si O O O Si O O Si Si O O O O O Si Si O O O Si Si O O Si O O Si O O O O O O O O O Si O Si Si O O O O Si Si O O Si Hf O O O Hf Hf O O O Hf O Hf O Hf Hf O O Hf Hf O O O O Hf O O O O Hf Hf O Hf Hf O O O O O O O O O Hf Hf Hf Hf O O O O O Hf O O Hf O O O O Hf O O O Hf Hf O O O Hf O O O O O O O O Nb O O P O O O O Nb P O O O Nb O O O P O P O O Nb", "tags": "1000101110101100011011011111001100111011010100010001010111100101000010001122121211112122222221222112121221121122111212221221111111121222112212211111111111111111111111111111", "positions_angstrom": [[9.669, 2.388, 10.765], [0.514, 7.755, 8.008], [7.578, 5.099, 6.046], [5.448, 2.96, 7.4], [9.893, 10.22, 11.092], [6.96, 9.418, 5.829], [9.344, 7.576, 11.617], [9.248, 3.157, 12.126], [2.69, 0.505, 9.504], [1.35, 4.02, 5.462], [1.724, 6.342, 16.863], [0.034, 3.964, 6.446], [1.269, 1.208, 9.829], [5.08, 9.088, 12.491], [3.249, 5.728, 5.692], [6.077, 6.374, 8.3], [7.47, 6.648, 5.472], [9.919, 5.994, 9.755], [10.184, 0.998, 10.095], [3.808, 7.034, 6.456], [5.063, 5.028, 10.704], [5.13, 2.653, 12.626], [5.039, 7.69, 5.627], [6.415, 1.728, 12.258], [1.132, 6.309, 11.79], [7.815, 9.263, 9.983], [6.487, 0.964, 10.806], [7.236, 8.461, 16.103], [6.71, 7.757, 7.733], [0.316, 5.029, 7.638], [6.55, 10.243, 9.669], [4.203, 9.193, 11.122], [4.504, 6.445, 7.83], [2.979, 3.756, 7.533], [2.1, 0.718, 14.546], [3.304, 0.036, 10.939], [9.445, 4.781, 12.03], [4.164, 3.02, 8.357], [10.061, 6.148, 11.357], [7.808, 9.25, 12.582], [4.05, 3.232, 5.209], [2.018, 6.205, 9.355], [5.555, 2.891, 5.794], [8.748, 9.05, 11.295], [9.461, 0.794, 8.64], [3.743, 1.508, 8.766], [9.966, 0.881, 7.11], [5.243, 9.29, 9.869], [0.534, 10.145, 6.798], [2.902, 4.169, 5.942], [2.411, 9.718, 8.537], [5.968, 6.117, 9.881], [6.595, 4.036, 5.282], [6.446, 8.815, 14.749], [0.008, 2.388, 6.834], [6.411, 0.647, 13.467], [8.409, 9.564, 16.319], [3.616, 5.477, 11.272], [3.154, 7.975, 11.031], [0.559, 6.25, 8.649], [9.084, 4.483, 5.88], [6.411, 9.544, 13.321], [1.488, 8.949, 7.452], [4.71, 3.785, 9.709], [8.576, 0.774, 6.3], [6.12, 1.372, 5.619], [6.996, 5.216, 7.581], [7.029, 0.372, 6.555], [2.473, 6.521, 10.881], [2.605, 8.134, 6.566], [6.599, 0.377, 8.179], [6.583, 7.89, 6.109], [1.325, 9.396, 18.921], [5.467, 1.595, 20.637], [6.456, 5.589, 24.783], [1.537, 0.341, 22.977], [1.626, 3.739, 20.382], [2.648, 9.088, 23.259], [8.042, 7.053, 15.822], [9.314, 3.839, 22.778], [1.332, 3.748, 18.386], [6.912, 8.551, 19.538], [4.437, 5.773, 17.062], [8.862, 3.797, 20.564], [4.013, 2.091, 24.747], [4.232, 9.58, 17.589], [0.061, 0.337, 24.364], [4.067, 0.341, 22.783], [9.262, 2.09, 24.738], [2.651, 2.09, 23.267], [7.898, 5.588, 23.255], [9.261, 5.593, 24.734], [6.457, 9.084, 24.783], [0.084, 9.237, 20.536], [1.205, 2.089, 24.791], [5.312, 0.335, 24.368], [4.064, 3.838, 22.783], [4.18, 8.351, 16.028], [5.512, 6.904, 19.784], [6.783, 3.836, 22.976], [9.749, 7.009, 20.683], [5.311, 7.336, 24.361], [6.916, 5.179, 14.666], [5.312, 3.837, 24.369], [7.9, 2.088, 23.26], [4.093, 4.278, 19.653], [2.62, 5.646, 21.15], [1.534, 3.839, 22.977], [5.927, 4.937, 12.081], [0.089, 2.384, 20.619], [9.311, 7.337, 22.772], [6.784, 0.337, 22.973], [2.823, 0.267, 19.002], [7.979, 0.058, 18.927], [5.588, 4.992, 18.454], [0.059, 3.838, 24.366], [5.205, 3.417, 21.01], [2.648, 5.59, 23.261], [1.203, 5.591, 24.785], [9.315, 0.342, 22.776], [5.162, 9.666, 19.52], [4.062, 7.336, 22.777], [6.456, 2.085, 24.787], [3.93, 0.388, 20.638], [9.777, 2.121, 16.361], [8.108, 2.004, 21.187], [9.344, 0.427, 20.57], [10.386, 0.416, 18.522], [6.757, 4.126, 19.99], [0.269, 8.324, 17.398], [2.882, 2.222, 21.154], [0.059, 7.338, 24.358], [7.936, 9.274, 21.147], [1.53, 7.339, 22.966], [4.014, 9.086, 24.733], [7.898, 9.087, 23.253], [3.383, 6.66, 15.758], [4.061, 5.268, 14.284], [6.782, 7.338, 22.966], [1.206, 9.085, 24.783], [3.611, 7.257, 20.418], [9.263, 9.089, 24.728], [4.012, 5.591, 24.738], [8.528, 7.454, 19.248], [9.144, 3.371, 18.517], [7.209, 5.194, 17.2], [6.35, 8.571, 17.456], [0.05, 5.055, 20.56], [10.043, 5.829, 17.759], [5.458, 4.204, 13.795], [2.926, 9.039, 21.141], [9.146, 4.739, 15.672], [1.621, 9.91, 15.37], [8.263, 5.674, 21.242], [7.295, 1.63, 16.735], [1.248, 3.398, 15.666], [0.995, 7.104, 19.307], [8.865, 0.545, 17.315], [7.85, 5.497, 15.869], [1.798, 8.598, 14.697], [3.115, 8.155, 18.648], [0.151, 10.489, 15.553], [10.36, 3.905, 17.276], [2.26, 10.01, 16.775], [5.466, 3.054, 17.72], [5.621, 2.834, 15.267], [5.814, 2.085, 16.619], [10.196, 2.53, 13.323], [0.633, 6.897, 17.786], [4.956, 0.819, 16.709], [7.71, 2.732, 12.451], [0.568, 1.929, 14.882]]}, "structure_after_r2SCAN": {"cell_angstrom": [10.5, 10.5, 30.0], "elements": "O O Si O O O O Si Si O O Si O O O Si O O Si Si Si O O Si O O O Si O O Si Si O O O O O Si Si O O O Si Si O O Si O O Si O O O O O O O O O Si O Si Si O O O O Si Si O O Si Hf O O O Hf Hf O O O Hf O Hf O Hf Hf O O Hf Hf O O O O Hf O O O O Hf Hf O Hf Hf O O O O O O O O O Hf Hf Hf Hf O O O O O Hf O O Hf O O O O Hf O O O Hf Hf O O O Hf O O O O O O O O Nb O O P O O O O Nb P O O O Nb O O O P O P O O Nb", "tags": "1000101110101100011011011111001100111011010100010001010111100101000010001122121211112122222221222112121221121122111212221221111111121222112212211111111111111111111111111111", "positions_angstrom": [[9.625, 2.426, 10.694], [0.514, 7.755, 8.008], [7.578, 5.099, 6.046], [5.448, 2.96, 7.4], [9.872, 10.25, 11.075], [6.96, 9.418, 5.829], [9.364, 7.602, 11.595], [9.179, 3.175, 12.06], [2.678, 0.514, 9.496], [1.35, 4.02, 5.462], [1.603, 6.308, 16.702], [0.034, 3.964, 6.446], [1.262, 1.227, 9.825], [5.073, 9.064, 12.4], [3.249, 5.728, 5.692], [6.077, 6.374, 8.3], [7.47, 6.648, 5.472], [9.911, 6.005, 9.742], [10.174, 1.026, 10.086], [3.808, 7.034, 6.456], [5.062, 5.034, 10.686], [5.054, 2.619, 12.518], [5.039, 7.69, 5.627], [6.36, 1.712, 12.198], [1.117, 6.277, 11.764], [7.8, 9.234, 9.962], [6.45, 0.919, 10.769], [7.196, 8.422, 15.96], [6.71, 7.757, 7.733], [0.316, 5.029, 7.638], [6.529, 10.204, 9.645], [4.175, 9.178, 11.058], [4.504, 6.445, 7.83], [2.979, 3.756, 7.533], [2.007, 0.676, 14.37], [3.297, 0.036, 10.92], [9.38, 4.798, 11.994], [4.164, 3.02, 8.357], [10.038, 6.154, 11.344], [7.804, 9.27, 12.552], [4.05, 3.232, 5.209], [2.018, 6.184, 9.336], [5.555, 2.891, 5.794], [8.746, 9.063, 11.273], [9.461, 0.794, 8.64], [3.743, 1.508, 8.766], [9.966, 0.881, 7.11], [5.208, 9.26, 9.795], [0.534, 10.145, 6.798], [2.902, 4.169, 5.942], [2.411, 9.718, 8.537], [5.969, 6.127, 9.877], [6.595, 4.036, 5.282], [6.362, 8.773, 14.64], [0.008, 2.388, 6.834], [6.365, 0.64, 13.413], [8.372, 9.518, 16.14], [3.616, 5.488, 11.25], [3.104, 7.978, 10.994], [0.559, 6.25, 8.649], [9.084, 4.483, 5.88], [6.378, 9.541, 13.243], [1.488, 8.949, 7.452], [4.701, 3.798, 9.69], [8.576, 0.774, 6.3], [6.12, 1.372, 5.619], [6.996, 5.216, 7.581], [7.029, 0.372, 6.555], [2.456, 6.51, 10.862], [2.605, 8.134, 6.566], [6.599, 0.377, 8.179], [6.583, 7.89, 6.109], [1.259, 9.371, 18.789], [5.388, 1.558, 20.422], [6.355, 5.585, 24.589], [1.436, 0.337, 22.783], [1.54, 3.741, 20.209], [2.547, 9.084, 23.065], [7.999, 7.022, 15.659], [9.212, 3.835, 22.584], [1.258, 3.77, 18.225], [6.836, 8.53, 19.349], [4.344, 5.698, 16.913], [8.775, 3.786, 20.372], [3.912, 2.087, 24.553], [4.154, 9.508, 17.395], [-0.04, 0.334, 24.17], [3.966, 0.338, 22.589], [9.161, 2.086, 24.544], [2.55, 2.087, 23.074], [7.797, 5.584, 23.061], [9.16, 5.59, 24.54], [6.356, 9.08, 24.59], [-0.02, 9.229, 20.373], [1.104, 2.085, 24.597], [5.211, 0.331, 24.174], [3.963, 3.834, 22.59], [4.082, 8.256, 15.849], [5.443, 6.859, 19.586], [6.682, 3.832, 22.782], [9.662, 6.994, 20.509], [5.21, 7.332, 24.167], [6.808, 5.153, 14.57], [5.21, 3.833, 24.175], [7.798, 2.084, 23.067], [4.014, 4.241, 19.472], [2.556, 5.652, 20.958], [1.433, 3.835, 22.784], [5.925, 4.908, 12.045], [0.006, 2.386, 20.426], [9.21, 7.334, 22.578], [6.683, 0.333, 22.78], [2.74, 0.251, 18.817], [7.918, 0.021, 18.708], [5.527, 4.956, 18.307], [-0.042, 3.835, 24.173], [5.104, 3.367, 20.834], [2.547, 5.586, 23.067], [1.102, 5.587, 24.591], [9.214, 0.338, 22.582], [5.054, 9.587, 19.362], [3.961, 7.332, 22.583], [6.355, 2.081, 24.593], [3.845, 0.367, 20.446], [9.735, 2.134, 16.196], [8.02, 1.992, 20.991], [9.237, 0.415, 20.38], [10.334, 0.407, 18.36], [6.664, 4.093, 19.84], [0.195, 8.32, 17.238], [2.81, 2.21, 20.966], [-0.042, 7.334, 24.165], [7.823, 9.282, 20.955], [1.429, 7.335, 22.773], [3.913, 9.082, 24.54], [7.797, 9.083, 23.059], [3.282, 6.564, 15.622], [3.922, 5.164, 14.15], [6.681, 7.334, 22.772], [1.104, 9.081, 24.59], [3.555, 7.251, 20.241], [9.162, 9.085, 24.535], [3.911, 5.587, 24.545], [8.462, 7.457, 19.066], [9.063, 3.356, 18.328], [7.153, 5.199, 17.073], [6.284, 8.518, 17.291], [-0.03, 5.048, 20.394], [9.93, 5.834, 17.601], [5.366, 4.147, 13.72], [2.796, 9.027, 20.937], [9.07, 4.715, 15.505], [1.524, 9.885, 15.215], [8.168, 5.674, 21.042], [7.274, 1.574, 16.535], [1.218, 3.42, 15.533], [0.901, 7.091, 19.142], [8.856, 0.505, 17.12], [7.781, 5.476, 15.731], [1.637, 8.578, 14.532], [3.027, 8.113, 18.465], [0.079, 10.514, 15.459], [10.293, 3.917, 17.107], [2.212, 9.981, 16.592], [5.467, 2.994, 17.587], [5.549, 2.764, 15.141], [5.789, 2.018, 16.488], [10.14, 2.539, 13.226], [0.529, 6.891, 17.626], [4.937, 0.75, 16.585], [7.647, 2.727, 12.376], [0.547, 1.941, 14.758]]}, "run_times": ["melt and quench of 2 cells with the learned potential PET-MAD, 64 runs (172 atoms): 2,159 to 6,848 s each on 4 vCPUs (AMD EPYC, Intel Xeon).", "r²SCAN relaxation, 127 runs (172 atoms): 137 to 785 s each on 16 vCPUs (AMD EPYC, Intel Xeon).", "HSE06 single point, 4 runs (172 atoms): 536 to 922 s each on 16 vCPUs (AMD EPYC, Intel Xeon)."]}